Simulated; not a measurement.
{"formula": "Bi2ZnMnO6", "space_group": "P4mm", "property": "altermagnetism and spin splitting", "method": {"name": "r²SCAN+U (U = 1.7 eV on Mn)", "program": "dft", "known_error": "Its classing of a given order agreed with a second analysis for all 137 antiferromagnets in our tests, so it is as sure as the calculated order and structure."}, "notes": ["The values leave out spin–orbit coupling.", "The remaining notes are on the crystal's structure and ground state.", "In our tests on oxides, the gap in r²SCAN with a U missed measured ones by 0.5 eV on average, and was about as often too wide as too narrow.", "r²SCAN+U can choose the wrong magnetic order, or give one to a crystal that really has none."], "values": {"is_altermagnet": false, "largest_spin_moment_within_a_sphere_μB": 2.43}, "structure": {"cell": {"a": 5.282, "c": 4.593}, "sites": [["Bi", "2c", 0.5, 0, 0], ["Zn", "1a", 0, 0, 0.4549], ["Mn", "1b", 0.5, 0.5, 0.4043], ["O", "1a", 0, 0, 0.8652], ["O", "1b", 0.5, 0.5, 0.7887], ["O", "4d", 0.259, 0.259, 0.2981]], "relaxed_in": "r²SCAN+U (U = 1.7 eV on Mn)", "starting_structure": "a calculated one from the Alexandria database"}, "ground_state": {"method": "r²SCAN+U", "program": "dft", "energy_above_hull_meV_per_atom": 98, "magnetic_order": "antiferromagnetic"}, "notes_on_the_results": {"notes": ["In the calculated order, spins are parallel out to 4.59 Å, and opposed in all of the Mn–Mn pairs at 5.28 Å and in all at 7.00 Å. The real crystal's pattern can be another.", "It isn't an altermagnet, since a translation takes one spin's atoms to the other's, which makes the two spins' bands the same at every k-point. None of the orders that were searched is one."]}}